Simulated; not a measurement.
{"formula": "HfZr2Au", "space_group": "P4/mmm", "property": "relaxed structure and formation energy", "method": {"name": "r²SCAN", "program": "our DFT code", "known_error": "On alloys and other crystals with few anions or none in our tests, it missed measured formation enthalpies by 0.05 eV per atom and volumes by 1.5% on average. Its competing phases and elements may have used any of our builds. Put on one zero, their energies agreed within 0.13 meV per atom in nine of ten, but about one magnetic run in fifty ended in another state."}, "notes": ["A learned potential took the relaxation's first steps, and DFT finished it. No distortion of lower symmetry was looked for, except any that an order of spins or orbitals brings, so the crystal may be unstable against one.", "The values with spin–orbit coupling rest on a further run, with no atom moved. All the others leave it out. In our tests on six compounds, our DFT code and VASP differed by 0.01 eV per atom on average in the coupling's effect on the formation energy.", "The hull is built from a list of measured and predicted phases of these elements, in the same method. Most of those were relaxed by a learned potential and then loosely by DFT, which in a few left the potential's cell as it was.", "In our tests the cohesive energies of 22 transition metals missed by 0.4 eV per atom on average, and a compound carries its elements' errors in proportion.", "The states at the Fermi level are averaged over about 0.1 eV.", "The formation energy is relative to hcp Hf, ω-Zr (lower in r²SCAN than its usual form) and fcc Au.", "Our list of phases has no other structure of this formula, so none was compared."], "values": {"formation_energy_eV_per_atom": -0.33, "energy_above_hull_meV_per_atom": 36, "cohesive_energy_eV_per_atom": 5.62, "band_gap_eV": 0.0, "states_at_fermi_level_per_eV_per_atom": 0.68, "unenhanced_sommerfeld_coefficient_mJ_per_K2_per_mol_of_atoms": 1.6, "density_g_per_cm3": 10.88, "volume_Å3_per_atom": 21.29, "magnetic_order": "none", "formation_energy_with_spin_orbit_eV_per_atom": -0.346, "band_gap_with_spin_orbit_eV": 0.0, "states_at_fermi_level_with_spin_orbit_per_eV_per_atom": 0.68, "dimensions_of_bonding": 3, "is_polar": false, "nearest_neighbours_Å": {"Zr–Au": 2.99, "Hf–Zr": 3.15}, "neighbours": {"Hf": "8 Zr at 3.15 Å and 4 Hf at 3.21 Å [cuboctahedron]", "Zr": "4 Au at 2.99 Å, 4 Hf at 3.15 Å and 4 Zr at 3.21 Å [cuboctahedron]", "Au": "8 Zr at 2.99 Å and 4 Au at 3.21 Å [cuboctahedron]"}, "lowest_mixture_of_other_formulas": [{"formula": "Zr3Au", "space_group": "Pm-3n", "share_of_atoms": 0.571, "formation_energy_eV_per_atom": -0.375, "structure_is_from": "the Materials Project"}, {"formula": "Hf2Au", "space_group": "I4/mmm", "share_of_atoms": 0.321, "formation_energy_eV_per_atom": -0.461, "structure_is_from": "the Materials Project"}, {"formula": "HfZr2", "space_group": "P6/mmm", "share_of_atoms": 0.107, "formation_energy_eV_per_atom": -0.03, "structure_is_from": "OQMD"}], "energy_above_that_mixture_meV_per_atom": 36}, "structure": {"cell": {"a": 3.213, "c": 8.246}, "sites": [["Hf", "1a", 0, 0, 0], ["Zr", "2h", 0.5, 0.5, 0.2644], ["Au", "1b", 0, 0, 0.5]], "relaxed_in": "r²SCAN", "before_relaxation": {"source": "a calculated one from the Alexandria database", "space_group": "P4/mmm", "cell": {"a": 3.23, "c": 8.228}, "sites": [["Hf", "1a", 0, 0, 0], ["Zr", "2h", 0.5, 0.5, 0.2612], ["Au", "1b", 0, 0, 0.5]]}}, "notes_on_the_results": {"notes": ["No lower state came from starting with parallel or opposed spins."]}, "run_times": {"relaxation_and_ground_state": ["The learned potential PET-MAD, first guess at the structure, which DFT may not use (4 atoms): 12 s on 4 vCPUs (Intel Xeon).", "Our DFT code, r²SCAN single point, 12 runs: from 7 s (4 atoms, 486 k-points, light settings) to 25 s (8 atoms, 256 k-points, spin-polarised, light settings) on 4 vCPUs (AMD EPYC), summing to 2.6 min.", "Our DFT code, r²SCAN relaxation (4 atoms, 432 k-points, 5 steps): 15 s on 4 vCPUs (AMD EPYC).", "Our DFT code, r²SCAN relaxation (4 atoms, 2,560 k-points, 4 steps): 13 s on 16 vCPUs (AMD EPYC).", "Our DFT code, r²SCAN single point with band energies (4 atoms, 486 k-points, bands at 234 k-points): 14 s on 4 vCPUs (AMD EPYC).", "Our DFT code, r²SCAN single point with density of states (4 atoms, 1,600 k-points): 15 s on 4 vCPUs (AMD EPYC).", "Our DFT code, r²SCAN+SOC single point with density of states (4 atoms, 1,600 k-points): 17 s on 16 vCPUs (AMD EPYC).", "Together these used 22 vCPU-minutes."]}}